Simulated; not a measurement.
{"formula": "La2SnI8", "space_group": "C2/m", "property": "electric field gradients and quadrupole couplings", "method": {"name": "r²SCAN+rVV10", "program": "dft", "known_error": "In our tests on 74 crystals, 83 quadrupole couplings of various elements lay typically 10% from the measured ones, and within 25% four times in five, though small ones can be far off."}, "notes": ["The gradients are for atoms at rest. Vzz is the tensor's principal value of largest size. A coupling is the size of eQVzz/h, for the isotope's tabulated quadrupole moment Q (Stone, IAEA, INDC(NDS)-0833, 2021). A site's number counts its element's sites in the structure's order.", "Spin–orbit coupling is left out, which can move the gradients at and beside Sn and I. In our tests it moved some heavy elements' by next to nothing, and Bi's in Bi₂Se₃ by over half.", "The remaining notes are on the crystal's structure and ground state.", "The gap of a halide in r²SCAN+rVV10 is typically 25 to 35% too narrow, by our tests.", "With spin–orbit coupling a gap in r²SCAN+rVV10 is usually too narrow, so it needn't be nearer the real one than the gap without."], "structure": {"cell": {"a": 23.731, "b": 4.453, "c": 8.511, "beta": 93.34}, "sites": [["La", "4i", 0.3417, 0, 0.6743], ["Sn", "2a", 0, 0, 0], ["I", "4i", 0.1092, 0, 0.5454], ["I", "4i", 0.1343, 0, 0.034], ["I", "4i", 0.2613, 0, 0.312], ["I", "4i", 0.4851, 0, 0.7404]], "relaxed_in": "r²SCAN+rVV10", "starting_structure": "a calculated one from the Alexandria database"}, "values": {"sites": {"La": {"Vzz_1e21_V_per_m2": -4.73, "asymmetry": 0.62, "isotope": "139La", "quadrupole_coupling_size_MHz": 23.6, "highest_NQR_line_MHz": 4.85}, "Sn": {"Vzz_1e21_V_per_m2": 4.73, "asymmetry": 0.14}, "I1": {"Vzz_1e21_V_per_m2": -20.6, "asymmetry": 0.06, "Vzz_axis": "at 88° to its shortest bond (to La)", "isotope": "127I", "quadrupole_coupling_size_MHz": 343, "highest_NQR_line_MHz": 103}, "I2": {"Vzz_1e21_V_per_m2": 6.77, "asymmetry": 0.48, "Vzz_axis": "at 30° to its shortest bond (to Sn)", "isotope": "127I", "quadrupole_coupling_size_MHz": 113, "highest_NQR_line_MHz": 32.4}, "I3": {"Vzz_1e21_V_per_m2": -9.07, "asymmetry": 0.56, "Vzz_axis": "at 75° to its shortest bond (to La)", "isotope": "127I", "quadrupole_coupling_size_MHz": 151, "highest_NQR_line_MHz": 42.9}, "I4": {"Vzz_1e21_V_per_m2": -9.77, "asymmetry": 0.59, "Vzz_axis": "at 72° to its shortest bond (to Sn)", "isotope": "127I", "quadrupole_coupling_size_MHz": 163, "highest_NQR_line_MHz": 46.0}}}, "ground_state": {"method": "r²SCAN+rVV10", "program": "dft", "energy_above_hull_meV_per_atom": 25, "magnetic_order": "none"}, "notes_on_the_results": {"notes": ["By Löwdin's projections, I1's p orbital along the axis of Vzz holds 1.86 electrons, and the two across it 1.71 each on average; I3's p orbital along the axis of Vzz holds 1.83 electrons, and the two across it 1.74 each on average; I4's p orbital along the axis of Vzz holds 1.82 electrons, and the two across it 1.71 each on average. These counts move charge from anions to cations, so they compare only between sites with like neighbours, and to about 0.03 electron. In our tests an imbalance of under 0.2 electron followed the gradient poorly."]}, "run_times": {"this_property": ["r²SCAN+rVV10 single point with electric field gradients (11 atoms, 135 k-points): 20 s on 16 vCPUs (Intel Xeon).", "r²SCAN+rVV10 single point (11 atoms, 135 k-points): 29 s on 16 vCPUs (Intel Xeon).", "Together these used 13 vCPU-minutes."]}}